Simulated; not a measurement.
{"formula": "YInTeO6", "space_group": "P-31c", "property": "lattice thermal conductivity", "of": {"temperature_K": 300}, "method": {"name": "the phonons' Boltzmann equation with three-phonon, four-phonon and isotope scattering, and wave-like tunnelling between branches, on forces from r²SCAN", "program": "The DFT code, phono3py 4.13 and FourPhonon 1.3, with our own scripts for the force constants", "known_error": "In our test of r²SCAN near 300 K on 44 crystals that are bonded in three dimensions, it lay typically 13% above single crystals' measured values and 50% above polycrystals', and one in ten was off by a factor of 2."}, "notes": ["The crystal is taken as perfectly ordered, and any mixing of its elements on one kind of site, as in a solid solution, would usually lower the conductivity, and greatly if their masses differ widely.", "The conductivity is a mean over directions, for the perfect lattice as it is at 0 K, whether or not that survives to this temperature.", "The force constants were fitted to the forces in 78 randomly displaced supercells, with Born charges found by perturbation theory with r²SCAN.", "The strongest bonds set the cubic forces' share, which says little of a loosely held atom.", "The carriers' medians are weighted by the heat that each mode carries, and that of the free path needn't be the product of the other two. These medians follow whichever modes still carry the heat, so more scattering can raise them.", "Branches are counted from the lowest at each wavevector.", "The phonons' mesh has 405 wavevectors, and a listed mode's share of the heat is that of all its equivalent wavevectors together. The modes nearest Γ also stand for the longer waves that the mesh misses, so their shares, and those of the lowest frequencies, depend on the mesh.", "Tunnelling between branches is in the conductivity, and is left out of the shares of the heat and of the medians.", "Wavevectors q are in the reciprocal axes of the conventional cell.", "The values leave out spin–orbit coupling.", "The remaining notes are on the crystal's structure and ground state.", "The gap in r²SCAN is typically 20 to 30% too narrow, by our tests."], "structure": {"cell": {"a": 5.349, "c": 9.566}, "sites": [["Y", "2b", 0, 0, 0], ["In", "2c", "1/3", "2/3", 0.25], ["Te", "2d", "2/3", "1/3", 0.25], ["O", "12i", 0.0329, 0.3704, 0.6363]], "relaxed_in": "r²SCAN", "starting_structure": "a calculated one from the Alexandria database"}, "values": {"conductivity_W_per_m_K": 9.2, "conductivity_by_axis_W_per_m_K": {"a": 10, "b": 10, "c": 7.4}, "isotopically_pure_conductivity_W_per_m_K": 9.3, "conductivity_in_100_nm_grains_W_per_m_K": 5.3, "conductivity_by_axis_within_one_100_nm_grain_W_per_m_K": {"a": 5.7, "b": 5.7, "c": 4.5}, "frequency_below_which_heat_is_carried_in_100_nm_grains_cm-1": {"50%": 82, "90%": 204}, "percent_of_heat_by_the_lowest_three_branches_in_100_nm_grains": 55, "lattice_thermal_diffusivity_mm2_per_s": 3.9, "isochoric_heat_capacity_MJ_per_m3_K": 2.37, "heat_carriers": {"median_free_path_nm": 65, "median_speed_km_per_s": 3.0, "median_lifetime_ps": 16, "percent_of_heat_capacity_that_carries_half_the_heat": 0.76}, "frequency_below_which_heat_is_carried_cm-1": {"50%": 61, "90%": 157}, "percent_of_heat_by_frequency_cm-1": {"0 to 50": 35, "50 to 75": 29, "75 to 100": 13, "100 to 125": 6, "125 to 150": 6, "150 to 175": 3, "175 to 200": 2, "200 to 225": 2, "over 225": 4}, "percent_of_heat_by_branch": {"1": 28, "2": 21, "3": 21, "4": 4, "5": 6, "6": 2, "7 to 54": 18}, "modes_that_carry_the_most_heat": [{"branch": 1, "at": "q = (1/9, 0, 1/5)", "equivalent_wavevectors": 12, "frequency_cm-1": 32, "speed_km_per_s": 3.0, "lifetime_ps": 92, "percent_of_heat": 7.6}, {"branch": 3, "at": "q = (1/9, 0, 0)", "equivalent_wavevectors": 6, "frequency_cm-1": 54, "speed_km_per_s": 6.6, "lifetime_ps": 30, "percent_of_heat": 7.0}, {"branch": 1, "at": "q = (1/9, 0, 0)", "equivalent_wavevectors": 6, "frequency_cm-1": 25, "speed_km_per_s": 3.1, "lifetime_ps": 110, "percent_of_heat": 5.5}, {"branch": 2, "at": "q = (1/9, 0, 1/5)", "equivalent_wavevectors": 12, "frequency_cm-1": 37, "speed_km_per_s": 3.7, "lifetime_ps": 44, "percent_of_heat": 5.3}, {"branch": 3, "at": "q = (1/9, 0, 1/5)", "equivalent_wavevectors": 12, "frequency_cm-1": 67, "speed_km_per_s": 6.0, "lifetime_ps": 14, "percent_of_heat": 4.6}, {"branch": 2, "at": "q = (1/9, 0, 0)", "equivalent_wavevectors": 6, "frequency_cm-1": 32, "speed_km_per_s": 3.9, "lifetime_ps": 44, "percent_of_heat": 3.5}, {"branch": 3, "at": "q = (0, 0, 1/5)", "equivalent_wavevectors": 2, "frequency_cm-1": 36, "speed_km_per_s": 5.0, "lifetime_ps": 66, "percent_of_heat": 2.8}, {"branch": 1, "at": "q = (1/9, 0, 2/5)", "equivalent_wavevectors": 12, "frequency_cm-1": 46, "speed_km_per_s": 2.8, "lifetime_ps": 40, "percent_of_heat": 2.2}], "heat_capacity_weighted_anharmonic_linewidth_percent_of_frequency": 1.1, "cubic_forces_at_classical_thermal_displacements_percent_of_harmonic": 13, "four_phonon_percent_of_heat_carrying_phonons_scattering": 3, "tunnelling_percent_of_conductivity": 3}, "ground_state": {"method": "r²SCAN", "program": "dft", "energy_above_hull_meV_per_atom": 34, "magnetic_order": "none"}, "notes_on_the_results": {"notes": ["The conductivity would be 3% higher without four-phonon scattering, and 1% higher in the relaxation-time approximation.", "Our own correction for the longest sound waves, which phono3py's mesh samples poorly, gives 16% of the conductivity.", "The grains' walls are taken to scatter every phonon. The conductivity in grains includes 0.27 W/(m K) of tunnelling, which was calculated again with the walls' scattering added to the modes' widths. The values by axis within one grain include tunnelling.", "By the fitted force constants, the lowest optical mode at Γ is 99 cm⁻¹, moving the atoms mostly along c, with 93% of its kinetic energy on In; and the lowest mode of the waves that double the cell, at M, is 50 cm⁻¹, with 51% of its kinetic energy on In, 30% on Y and 10% on O. A mode can be low because its atoms are heavy, so these shares needn't show which atom is held most loosely.", "A separate calculation of its harmonic spectrum, by frozen waves, found no imaginary mode at its own wavevectors."]}, "run_times": {"this_property": ["Drawing of randomly displaced supercells: 2 s on 4 vCPUs (AMD EPYC).", "r²SCAN single point, 76 runs: from 7 s (54 atoms, 2×2×2 k-mesh) to 24 s (90 atoms, 2×2×2 k-mesh) on 16 vCPUs (AMD EPYC), summing to 15 min.", "r²SCAN single point, 6 runs (54 atoms, 6 k-points): 16 to 19 s each on 4 vCPUs (AMD EPYC), summing to 1.7 min.", "r²SCAN DFPT permittivity and Born charges with their ground state (18 atoms, 48 k-points, further k-points of its own for the field's response): 14 s on 16 vCPUs (AMD EPYC).", "phono3py and FourPhonon, phonon Boltzmann transport with three-phonon scattering and randomly sampled four-phonon processes, after a fit of force constants to given forces (18 atoms, 405 three-phonon q-points): 3.0 min on 16 vCPUs (AMD EPYC).", "Together these used 5.0 vCPU-hours."]}}